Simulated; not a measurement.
{"formula": "KPuBr5", "space_group": "C2/c", "property": "refractive index and optical absorption", "method": {"name": "r²SCAN+rVV10 by independent particles, moved to HSE06's gap, without excitons, local fields, phonons or spin–orbit coupling", "program": "dft", "known_error": "We have no test on magnets, and in our tests on 54 other crystals with direct gaps over 1.2 eV, it missed the refractive index measured below the gap by 3% on average."}, "notes": ["Spin–orbit coupling, which is left out, splits a partly filled f shell, and may change the gap and this spectrum markedly.", "The onsets share the error of HSE06's gap. We have no test on such magnets, and in our tests on four magnetic dioxides of actinides HSE06 missed the measured gap by 0.3 eV on average.", "The remaining notes are on the crystal's structure and ground state.", "A partly filled 5f shell has several states in r²SCAN, and a calculation can end in one that is up to 0.1 eV per atom above the lowest, with another gap and another ranking of the magnetic orders.", "r²SCAN puts the filled 5f levels of plutonium too high and the empty ones too low, so the real gap may be much wider than r²SCAN's, as it was by 1.5 to 2 eV in our tests of three dioxides.", "r²SCAN+rVV10 can choose the wrong magnetic order, or give one to a crystal that really has none."], "caution": "Some of these results are doubtful; see the notes after them.", "structure": {"cell": {"a": 12.216, "b": 7.558, "c": 11.411, "beta": 113.04}, "sites": [["K", "4e", 0, 0.5035, 0.25], ["Pu", "4a", 0, 0, 0], ["Br", "4e", 0, 0.0546, 0.25], ["Br", "8f", 0.1151, 0.3163, 0.0341], ["Br", "8f", 0.2078, 0.1675, 0.6243]], "relaxed_in": "r²SCAN+rVV10", "starting_structure": "a calculated one from the Alexandria database"}, "values": {"refractive_index_at_long_wavelengths": 1.96, "electronic_permittivity": 3.85, "refractive_index_at_589_nm": 2.36, "refractive_index_at_589_nm_by_polarisation": {"at 23° from c": 1.98, "along b": 2.37, "at 46° from a": 2.68}, "birefringence_at_long_wavelengths": 0.19, "birefringence_at_589_nm": 0.7, "abbe_number": null, "onset_of_direct_absorption_at_1_per_μm_eV": 2.08, "onset_above_band_gap_eV": 0.12, "onset_of_direct_absorption_at_10_per_μm_eV": 2.84, "direct_absorption_at_589_nm_per_μm": 3.4, "efficiency_of_an_ideal_solar_cell_0.5_μm_thick_by_direct_absorption_percent": 19.9}, "ground_state": {"method": "r²SCAN+rVV10", "program": "dft", "energy_above_hull_meV_per_atom": 63, "magnetic_order": "antiferromagnetic"}, "notes_on_the_results": {"notes": ["Every transition is moved up by 1.13 eV, which makes the least direct gap 2.00 eV, as in HSE06. The band gap in HSE06 is 1.96 eV, and without phonons nothing is absorbed between the two.", "The transition across r²SCAN+rVV10's least direct gap is forbidden or nearly so: its Kane energy 2|p|²/m is under 0.01 eV. No transition at that point up to 3.0 eV higher has a mean Kane energy of 1 eV.", "Some polarisation reaches 1 per μm at 2.07 eV, and at 2.33 eV all of them do, a spread of 0.26 eV. The first polarisation lies at 47° from a and the last at 21° from c, 87° apart.", "Up to 9 eV, the mean ε₂, smoothed by 0.1 eV, has peaks of 1.3 at 2.9 eV, 2.2 at 5.0 eV, 3.1 at 6.1 eV and 2.7 at 7.4 eV.", "Light of 589 nm lies above the direct gap, so the index there is the real part of a complex one, which we haven't tested and which can change fast with the wavelength. The mean index doesn't rise from 656 nm to 486, where it is 2.12 and 2.11, so it has no Abbe number.", "Sunlight (AM1.5G) offers 15.4 mA/cm² above the band gap of 1.96 eV, of which a film 500 nm thick on a mirror, with no reflection at its front, absorbs 13.0. With only the radiative loss of a perfect absorber with that gap, a film's efficiency would be 19.9%. That is as uncertain as the absorption near the edge.", "The shift exceeds the gap that it corrects, so the strength of the absorption near the edge is uncertain. Where that absorption is strong, the index is uncertain too, even at long wavelengths. In a magnet one shift for all transitions is crude, and those within an ion's own shell, which colour many such crystals, are missing. With Pu, spin–orbit coupling could lower the edge by anything from almost nothing to about 1.2 eV, and no value from this spectrum is corrected for that. If p, d or f levels of Pu form a band edge, spin–orbit coupling mixes them, which can brighten a weak or forbidden transition, though not one that parity forbids, and can shrink the spread between polarisations. r²SCAN+rVV10 misplaces the f levels of Pu, so the transitions from or to them are unreliable.", "The remaining notes are on the crystal's structure and ground state.", "The crystal's relaxation moved far from the starting structure.", "The ground state's moments on plutonium are the spins alone, without the orbital moments that spin–orbit coupling brings. The real moments on plutonium, and their order, may be quite different, or they may vanish."]}, "run_times": {"this_property": ["HSE06 single point with band energies, 2 runs (28 atoms, 9 k-points, bands at 7 k-points, spin-polarised): 25 min each on 32 vCPUs (Intel Xeon).", "PBEsol+U single point, 2 runs (28 atoms, 4 k-points, spin-polarised): 51 s to 3.5 min each on 4 vCPUs (Intel Xeon).", "PBEsol+U search for the lowest filling of the orbitals (28 atoms, 4 k-points, spin-polarised, light settings): 3.5 min on 4 vCPUs (Intel Xeon).", "r²SCAN+rVV10 single point with independent-particle optics, 2 runs (28 atoms, 48 k-points, spin-polarised): 9.9 min (1 k-point for the optics, 95 empty bands) and 2.0 h (213 empty bands, k·p interpolation between the k-points) on 16 vCPUs (Intel Xeon).", "Together these used 61 vCPU-hours."]}}